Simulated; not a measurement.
{"formula": "Ba6RuAu", "space_group": "R-3", "property": "magnetic moments under pressure", "method": {"name": "r²SCAN, from cells of slightly less and more volume with the shape and atoms relaxed, at 0 K", "program": "dft", "known_error": "In our tests of r²SCAN on three strongly magnetic metals, the net moment's fall with pressure was within 12% of the measured one in two of them, but three times too small in YFe₂, and in 29 crystals whose d ln m/d ln V was 1 or more, another meta-GGA found no magnetic order in half, and typically differed by a factor of two in the rest."}, "notes": ["The values leave out spin–orbit coupling.", "The remaining notes are on the crystal's structure and ground state.", "r²SCAN can give a metal moments that are too large, or that the real one lacks, and can choose the wrong order."], "structure": {"cell": {"a": 7.801, "c": 22.595}, "sites": [["Ba", "18f", 0.0042, 0.3169, 0.0786], ["Ru", "3a", 0, 0, 0], ["Au", "3b", 0, 0, 0.5]], "relaxed_in": "r²SCAN", "starting_structure": "a calculated one from the Alexandria database"}, "values": {"log_moment_slope_with_log_volume": -0.87, "hydrostatic_bulk_modulus_GPa": 12.6}, "ground_state": {"method": "r²SCAN", "program": "dft", "energy_above_hull_meV_per_atom": 84, "magnetic_order": "ferromagnetic", "kind_of_order_is_decided_in_this_method": false}, "notes_on_the_results": {"notes": ["With 2% less and more volume (steps of 0.02 in ln V), and the shape and atoms relaxed, in the same magnetic order, the pressure changes by +0.26 and −0.24 GPa, which is a bulk modulus of 12.6 GPa. Each 1% of volume changes a by 0.38% and c by 0.25%.", "The integral of the spin density's size, which is 0.23 μB per atom, changes by +1.75% when squeezed and by −1.74% when stretched, so d ln m/d ln V is −0.87. The net moment changes by +0.028 and −0.030 μB per formula unit."]}, "run_times": {"this_property": ["r²SCAN relaxation in a fixed cell, 5 runs (8 atoms, 245 k-points, spin-polarised): from 17 s (1 step) to 77 s (3 steps) on 16 vCPUs, summing to 3.0 min."]}}